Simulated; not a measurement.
{"subject": "Diffusion of one Nb adatom on Pt(100)", "series": ["Adatoms on Pt(100), in which the adatom changes", "Nb adatoms on metals' fcc (100) faces, in which the substrate's metal changes"], "substrate": "The cell has Pt₈₀ and one adatom, in 11.10 × 11.10 Å at 90°, and is 23.4 Å high. It was cut from the fcc crystal (a = 3.926 Å in r²SCAN+rVV10), with close-packed rows along x, and its lowest 32 atoms are held. The clean slab was relaxed in each semilocal method, also from one random shake, which found nothing lower by over 0.02 eV. No other reconstruction was tried, whatever the real face does.", "method": {"r²SCAN+rVV10": "Plane-wave PAW in the DFT code, with a cutoff of 570 eV (the middle of a smooth one), 3 × 3 k-points centred on Γ, Gaussian smearing of 0.15 eV extrapolated to zero, and a dipole correction. Sites and saddles were run without spin, unless a test of each found a lower magnetic state. Each site and saddle is converged to 0.03 eV/Å on DFT's own forces, and each saddle's DFT curvature along its path is negative or nearly zero, unless a doubt says otherwise. Forces had an SCF tolerance of 1e-6 eV an atom, which is looser than the default. Each energy had the default, and the program's search for lower electronic states.", "PBEsol": "Converged in the same way at its own lattice constant (-0.2%), with a cutoff of 420 eV. Its points began at r²SCAN+rVV10's, and it had no search of its own for other sites or paths.", "RPBE": "Converged in the same way at its own lattice constant (+1.7%), with a cutoff of 420 eV. Its points began at r²SCAN+rVV10's, and it had no search of its own for other sites or paths.", "search": "The learned potential PET-MAD-S v1.6.0 and then PET-OMAD-S v1.0.0, corrected to this case's 21 r²SCAN+rVV10 points, proposed the structures. From 5 unlike places it found 1 site and traced 1 path between sites, and 2 exchanges with one surface atom, of which DFT followed the lowest if it came within about 0.6 eV of the hops. Every energy here is DFT's, but which sites a saddle joins, and the stability of each point in other directions, rest on that corrected potential.", "left_out": "The energies have no zero-point or thermal part, and no spin–orbit coupling. The cell is neutral, and the surface has no defects but those named."}, "known_errors": ["Against 87 measured barriers on flat faces, mostly of metals, r²SCAN+rVV10's median error is 26% (0.08 eV), more often too high than too low, which misses our mark of 20%. Between cases that share an adatom or a substrate and differ by over 0.1 eV, it has the right order in 169 of 186 pairs, with a mean error of 47% of the mean difference. The measurements have errors too, and those of different laboratories sometimes differ severalfold. On the 67 that all three have, the median errors are 25% in r²SCAN+rVV10, 26% in PBEsol and 19% in RPBE.", "Against 26 measured adsorption energies of metal atoms, nearly all on metals, r²SCAN+rVV10's median error is 26% (0.53 eV; always guessing the measured median gives 15%), and it binds too strongly in 21. That misses our mark of 10%.", "A harder search from other starts, begun on another potential, was made for 24 random cases of this sort. It changed none of 31 barriers by over 0.03 eV, and 2 more had a value in only one of the searches. Rearranged structures are only met by chance, and it met one over 0.1 eV below the usual search's lowest in 1 of those cases. In one its lowest site was 1.6 eV (20%) higher.", "In 15 random cases on flat metals, two more layers with a finer k-mesh and more vacuum changed barriers by a mean of 0.01 eV (2% of their mean size) and at most 0.03 eV, and adsorption energies by a mean of 0.04 eV (1% or less of their mean size) and at most 0.14 eV. In 1 case the larger cell gave no barrier. In one more the two cells' lowest sites were unlike structures, 2.8 eV apart.", "In 11 random cases on flat metals, a wider cell changed barriers by a mean of 0.01 eV (3% of their mean size) and at most 0.07 eV, and adsorption energies by a mean of 0.04 eV (1% of their mean size) and at most 0.11 eV. In one more the two cells' lowest sites were unlike structures, 1.1 eV apart."], "meanings": "An adsorption energy is from the clean slab and the free atom, and is negative where the atom binds. A barrier for hopping is the highest saddle on the lowest route that was found from the adatom's lowest site to a copy of it, less that site's energy. A structure counts as rearranged, and not as a site, if an atom of the slab has left its place, or if the adatom lies over 2 Å below where it would touch the slab from above (by covalent radii). In an exchange the adatom takes a surface atom's place, and that atom becomes the adatom. Its barrier also counts from the lowest site.", "doubts": ["Some of these results are doubtful; see the notes after them."], "energies_eV": {"barrier for hopping, in the easiest direction": {"r²SCAN+rVV10": 1.901, "PBEsol": 1.826, "RPBE": 1.751}, "barrier for exchange with a surface atom": {"r²SCAN+rVV10": 0.28, "PBEsol": 0.36, "RPBE": 0.158}, "adsorption energy": {"r²SCAN+rVV10": -8.383, "PBEsol": -9.024, "RPBE": -7.678}, "adsorption energy in the rearranged structure": {"r²SCAN+rVV10": -9.017}}, "agreement_between_methods": ["The barrier for hopping spans 0.150 eV among these 3 methods, or 8% of their mean size.", "The adsorption energy spans 1.346 eV among these 3 methods, or 16% of their mean size.", "Of the easiest hop and exchange, exchange is lower in r²SCAN+rVV10, PBEsol and RPBE.", "They agree on the sign of each energy that more than one of them gives."], "rates_per_second": {"about": "At 25, 100, 250 and 400 °C, for crossing one copy of that saddle from the site that its barrier counts from, by transition-state theory with no tunnelling or recrossing. Every method takes r²SCAN+rVV10's prefactors, which treat the adatom alone, on a held slab, as a quantum harmonic oscillator. The prefactors haven't been checked against measurements, and an error of 0.1 eV in a barrier changes a rate 49-fold at 25 °C and 5.6-fold at 400 °C.", "hopping, in the easiest direction": {"prefactor": "3.3e12, 3.3e12, 3.3e12, 3.3e12 (from vibrations of 5.0, 5.0 and 6.5 THz at the site, and 6.4 and 7.5 THz across the saddle)", "r²SCAN+rVV10": "2.4e-20, 7.0e-14, 1.6e-6, 2.0e-2", "PBEsol": "4.5e-19, 7.3e-13, 8.6e-6, 7.1e-2", "RPBE": "8.4e-18, 7.5e-12, 4.5e-5, 2.6e-1", "fastest_over_slowest": "3.4e2, 1.1e2, 28, 13"}, "exchange with a surface atom": {"prefactor": "3.3e12, 3.3e12, 3.3e12, 3.3e12 (assumed to be that for hopping in the easiest direction, so these rates may be tenfold off or more)", "note": "The barrier is under 3 kT from 400 °C in RPBE. The motion is then no longer by separate hops, and the rate is only a scale.", "r²SCAN+rVV10": "6.2e7, 5.5e8, 6.7e9, 2.7e10", "PBEsol": "2.7e6, 4.6e7, 1.1e9, 6.7e9", "RPBE": "7.1e9, 2.4e10, 1.0e11, 2.2e11", "fastest_over_slowest": "2.6e3, 5.3e2, 88, 33"}}, "routes_in_r²SCAN+rVV10": {"barrier for hopping, in the easiest direction": "Routes of this height span the whole plane. On the corrected potential one of them has 1 move, of 2.8 Å, and advances by (0.0, 2.8) Å.", "barrier for exchange with a surface atom": "On the corrected potential the Pt atom that is pushed out ends 3.8 Å from where the adatom was."}, "sites_and_saddles_in_r²SCAN+rVV10": {"lowest site": {"place": "a fourfold hollow", "nearest_neighbours_A": "4 Pt at 2.45", "height_over_the_clean_slab's_outermost_atom_A": 1.51, "most_displaced_atom_of_the_slab": "Pt, by 0.21 Å", "adatom's_Bader_charge_e": 1.48, "adatom's_Hirshfeld_moment_muB": 0.0, "change_in_the_work_function_eV": -0.98, "atoms_around_the_adatom_A": "Nb 0.00 0.00 0.00; Pt 1.45 -1.46 -1.33; Pt 1.45 1.46 -1.33; Pt -1.47 -1.46 -1.32; Pt -1.46 1.46 -1.32; Pt -0.01 0.00 -3.36"}, "saddle of the hop": {"energy_over_the_lowest_site_eV": 1.901, "place": "a bridge", "nearest_neighbours_A": "2 Pt at 2.28", "height_over_the_clean_slab's_outermost_atom_A": 1.64, "most_displaced_atom_of_the_slab": "Pt, by 0.24 Å", "adatom's_Bader_charge_e": 1.35, "adatom's_Hirshfeld_moment_muB": 0.0, "change_in_the_work_function_eV": -1.02, "adatom's_rough_share_of_the_motion_along_the_path": 0.89, "atoms_around_the_adatom_A": "Nb 0.00 0.00 0.00; Pt 0.00 -1.63 -1.60; Pt 0.00 1.63 -1.60; Pt 2.74 -1.39 -1.54; Pt -2.74 -1.39 -1.54; Pt -2.74 1.39 -1.54; Pt 2.75 1.39 -1.54; Pt 1.36 0.00 -3.50; Pt -1.36 0.00 -3.50"}, "saddle of the exchange": {"energy_over_the_lowest_site_eV": 0.28, "nearest_neighbours_A": "1 Pt at 2.37, 2 Pt at 2.44, 1 Pt at 2.63, 1 Pt at 2.68", "height_over_the_clean_slab's_outermost_atom_A": 1.01, "most_displaced_atom_of_the_slab": "Pt, by 1.22 Å, with its neighbours 1 Nb at 2.37, 2 Pt at 2.54 Å", "adatom's_Bader_charge_e": 1.55, "adatom's_Hirshfeld_moment_muB": 0.0, "change_in_the_work_function_eV": -0.4, "adatom's_rough_share_of_the_motion_along_the_path": 0.27, "atoms_around_the_adatom_A": "Nb 0.00 0.00 0.00; Pt -1.67 -1.67 -0.18; Pt 1.92 -1.26 -0.84; Pt -1.26 1.92 -0.84; Pt 1.76 1.76 -0.86; Pt 0.27 0.27 -2.65; Pt 0.33 -2.40 -2.80; Pt -2.40 0.33 -2.80"}, "end of the exchange": {"nearest_neighbours_A": "1 Pt at 2.49, 2 Pt at 2.68, 3 Pt at 2.70, 1 Pt at 2.76, 2 Pt at 2.90", "height_over_the_clean_slab's_outermost_atom_A": 0.07, "most_displaced_atom_of_the_slab": "Pt, by 2.53 Å, with its neighbours 1 Nb at 2.49, 2 Pt at 2.65, 1 Pt at 2.69 Å", "place": "in the place of the atom that it pushed out", "adatom's_Bader_charge_e": 1.73, "adatom's_Hirshfeld_moment_muB": 0.0, "change_in_the_work_function_eV": -0.32, "atoms_around_the_adatom_A": "Nb 0.00 0.00 0.00; Pt -1.33 -1.33 1.63; Pt 0.00 2.68 -0.02; Pt 2.68 0.00 -0.02; Pt -1.38 -1.38 -1.87; Pt -1.37 1.33 -1.91; Pt 1.34 -1.37 -1.91; Pt 1.36 1.36 -1.97; Pt -2.90 0.06 0.01; Pt 0.06 -2.90 0.01; Pt 2.77 2.77 -0.05; Pt -0.02 -0.02 -3.94; Pt -2.80 2.79 -0.04; Pt 2.80 -2.80 -0.04; Pt -2.84 -2.84 -0.02"}}, "clean_surface": {"work_function_eV": {"r²SCAN+rVV10": 5.83, "PBEsol": 5.8, "RPBE": 5.51}, "top_layer's_d_band_centre_from_the_Fermi_level_eV": {"r²SCAN+rVV10": {"Pt": -2.22}}}, "free_atom": {"moment_muB": {"r²SCAN+rVV10": 5.0, "PBEsol": 5.0, "RPBE": 5.0}, "has_fractional_occupations_in": ["PBEsol"]}, "notes_on_the_results": {"doubts": ["The search met a structure in which the atom has gone beneath the surface, or displaced or reacted with its atoms, and which is 0.63 eV lower in r²SCAN+rVV10. So any barriers are those of a metastable adatom. In r²SCAN+rVV10 that structure is the exchange's end."]}, "run_times": ["r²SCAN+rVV10 relaxation of a bulk metal in the DFT code (1 atoms): 10 s on 8 vCPUs (AMD EPYC).", "r²SCAN+rVV10 relaxation of a clean slab (80 atoms): 942 s on 16 vCPUs (AMD EPYC).", "search for sites and paths on the learned potential PET-MAD-S v1.6.0 (81 atoms): 153 s on 8 vCPUs (Intel Xeon).", "r²SCAN+rVV10 single points that steer the search in the DFT code, 3 runs (81 atoms): 17 to 41 s each on one H100.", "search for sites and paths on the learned potential PET-OMAD-S v1.0.0, corrected to the DFT points so far, 2 runs (81 atoms): 131 to 189 s each on 8 vCPUs (Intel Xeon).", "r²SCAN+rVV10 points that settle a minimum, and its search for lower states, in the DFT code, 2 runs (81 atoms): 61 to 105 s each on one H100.", "r²SCAN+rVV10 points that settle a saddle, and its search for lower states, in the DFT code, 2 runs (81 atoms): 63 to 74 s each on one H100.", "r²SCAN+rVV10 single point of a clean slab, with the search for lower states, in the DFT code (80 atoms): 872 s on 16 vCPUs (AMD EPYC).", "r²SCAN+rVV10 states of a free atom in the DFT code (1 atoms): 95 s on 8 vCPUs (AMD EPYC).", "r²SCAN+rVV10 single points for the adatom's vibrations in the DFT code, 2 runs (81 atoms): 30 to 34 s each on one H100.", "PBEsol relaxation of a bulk metal in the DFT code (1 atoms): 7 s on 8 vCPUs (AMD EPYC).", "PBEsol relaxation of a clean slab, 2 runs (80 atoms): 21 to 359 s each on 16 vCPUs (AMD EPYC).", "PBEsol single point of a clean slab, with the search for lower states, in the DFT code (80 atoms): 288 s on 16 vCPUs (AMD EPYC).", "PBEsol states of a free atom in the DFT code (1 atoms): 28 s on 8 vCPUs (AMD EPYC).", "PBEsol points that settle a minimum, and its search for lower states, in the DFT code (81 atoms): 44 s on one H100.", "PBEsol points that settle a saddle, and its search for lower states, in the DFT code, 2 runs (81 atoms): 35 to 49 s each on one H100.", "RPBE relaxation of a bulk metal in the DFT code (1 atoms): 8 s on 8 vCPUs (AMD EPYC).", "RPBE relaxation of a clean slab, 2 runs (80 atoms): 20 to 306 s each on 16 vCPUs (AMD EPYC).", "RPBE single point of a clean slab, with the search for lower states, in the DFT code (80 atoms): 298 s on 16 vCPUs (AMD EPYC).", "RPBE states of a free atom in the DFT code (1 atoms): 17 s on 8 vCPUs (AMD EPYC).", "RPBE points that settle a minimum, and its search for lower states, in the DFT code (81 atoms): 86 s on one H100.", "RPBE points that settle a saddle, and its search for lower states, in the DFT code, 2 runs (81 atoms): 36 to 44 s each on one H100."]}